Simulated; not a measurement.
{"formula": "KSeCN", "space_group": "P2_1/c", "property": "infrared spectrum", "method": {"name": "r²SCAN+rVV10, from the harmonic vibrations at Γ and the Born charges, with the response to a field in r²SCAN", "program": "dft", "known_error": "In our tests of r²SCAN on 200 measured infrared and Raman lines of 41 crystals, half of the frequencies were within 1.6% and nine in ten within 7%, soft ones worst, but no intensity was compared with a measurement."}, "notes": ["By symmetry, the optical modes are 12Ag + 12Bg, seen in Raman spectra alone; and 11Au + 10Bu, seen in infrared spectra alone.", "Only a few kinds of bond are examined in naming a mode's motion, so it may also stretch others.", "The lines are at their harmonic, transverse frequencies. Stability away from Γ wasn't calculated. Intensities are areas, averaged over directions and for a mole of the formula as it's written. A relative one has the largest as 100, and is null where symmetry forbids the line. Brackets give the direction of the field that is absorbed. Only the main shares of the kinetic energy are given.", "The remaining notes are on the crystal's structure and ground state.", "The gap in r²SCAN+rVV10 is typically 20 to 30% too narrow, by our tests."], "structure": {"cell": {"a": 4.46, "b": 7.535, "c": 11.351, "beta": 102.85}, "sites": [["K", "4e", 0.1232, 0.2003, 0.4039], ["C", "4e", 0.3447, 0.7153, 0.3807], ["N", "4e", 0.2536, 0.6673, 0.9312], ["Se", "4e", 0.4863, 0.5393, 0.3024]], "relaxed_in": "r²SCAN+rVV10", "starting_structure": "a calculated one from the Materials Project"}, "values": {"infrared_active_lines": 21, "strongest_line_cm-1": 2101, "its_intensity_km_per_mol": 358, "total_intensity_km_per_mol": 844, "highest_polar_longitudinal_frequency_cm-1": 2116, "lines": [{"frequency_cm-1": 38, "symmetry": "Bg", "relative_intensity": null, "raman_active": true, "kinetic_energy": "Se 61%, K 26%"}, {"frequency_cm-1": 42, "symmetry": "Ag", "relative_intensity": null, "raman_active": true, "kinetic_energy": "Se 70%, K 16%"}, {"frequency_cm-1": 47, "symmetry": "Ag", "relative_intensity": null, "raman_active": true, "kinetic_energy": "Se 68%, K 24%"}, {"frequency_cm-1": 52, "symmetry": "Au (∥ b)", "relative_intensity": 0, "raman_active": false, "kinetic_energy": "Se 70%, K 18%"}, {"frequency_cm-1": 54, "symmetry": "Bg", "relative_intensity": null, "raman_active": true, "kinetic_energy": "Se 90%"}, {"frequency_cm-1": 63, "symmetry": "Bu (⊥ b)", "relative_intensity": 0, "raman_active": false, "kinetic_energy": "Se 50%, K 35%"}, {"frequency_cm-1": 64, "symmetry": "Au (∥ b)", "relative_intensity": 0, "raman_active": false, "kinetic_energy": "Se 69%"}, {"frequency_cm-1": 65, "symmetry": "Ag", "relative_intensity": null, "raman_active": true, "kinetic_energy": "Se 64%, K 20%"}, {"frequency_cm-1": 70, "symmetry": "Bg", "relative_intensity": null, "raman_active": true, "kinetic_energy": "Se 73%"}, {"frequency_cm-1": 72, "symmetry": "Au (∥ b)", "relative_intensity": 0, "raman_active": false, "kinetic_energy": "K 40%, Se 29%, N 21%"}, {"frequency_cm-1": 86, "symmetry": "Bg", "relative_intensity": null, "raman_active": true, "kinetic_energy": "K 65%"}, {"frequency_cm-1": 89, "symmetry": "Bu (⊥ b)", "relative_intensity": 0, "raman_active": false, "kinetic_energy": "Se 54%, K 27%, N 16%"}, {"frequency_cm-1": 92, "symmetry": "Ag", "relative_intensity": null, "raman_active": true, "kinetic_energy": "K 60%, Se 27%"}, {"frequency_cm-1": 97, "symmetry": "Ag", "relative_intensity": null, "raman_active": true, "kinetic_energy": "K 48%, Se 30%, N 19%"}, {"frequency_cm-1": 97, "symmetry": "Bu (⊥ b)", "relative_intensity": 0, "raman_active": false, "kinetic_energy": "Se 37%, K 33%, N 26%"}, {"frequency_cm-1": 100, "symmetry": "Au (∥ b)", "relative_intensity": 0, "raman_active": false, "kinetic_energy": "K 54%, Se 26%, N 18%"}, {"frequency_cm-1": 107, "symmetry": "Bg", "relative_intensity": null, "raman_active": true, "kinetic_energy": "K 49%, N 24%, Se 16%"}, {"frequency_cm-1": 115, "symmetry": "Bu (⊥ b)", "relative_intensity": 8, "raman_active": false, "kinetic_energy": "K 73%, Se 22%"}, {"frequency_cm-1": 117, "symmetry": "Au (∥ b)", "relative_intensity": 10, "raman_active": false, "kinetic_energy": "K 67%, Se 19%"}, {"frequency_cm-1": 128, "symmetry": "Ag", "relative_intensity": null, "raman_active": true, "kinetic_energy": "K 70%, N 17%"}, {"frequency_cm-1": 134, "symmetry": "Bg", "relative_intensity": null, "raman_active": true, "kinetic_energy": "K 73%, Se 16%"}, {"frequency_cm-1": 142, "symmetry": "Bu (⊥ b)", "relative_intensity": 17, "raman_active": false, "kinetic_energy": "N 46%, K 42%"}, {"frequency_cm-1": 147, "symmetry": "Ag", "relative_intensity": null, "raman_active": true, "kinetic_energy": "N 47%, K 38%"}, {"frequency_cm-1": 147, "symmetry": "Bg", "relative_intensity": null, "raman_active": true, "kinetic_energy": "N 47%, K 40%"}, {"frequency_cm-1": 155, "symmetry": "Au (∥ b)", "relative_intensity": 2, "raman_active": false, "kinetic_energy": "K 47%, N 42%"}, {"frequency_cm-1": 165, "symmetry": "Bu (⊥ b)", "relative_intensity": 10, "raman_active": false, "kinetic_energy": "N 45%, K 35%, C 20%", "motion": "shifts CN groups"}, {"frequency_cm-1": 168, "symmetry": "Bg", "relative_intensity": null, "raman_active": true, "kinetic_energy": "N 49%, K 32%, C 17%", "motion": "shifts CN groups"}, {"frequency_cm-1": 176, "symmetry": "Ag", "relative_intensity": null, "raman_active": true, "kinetic_energy": "N 57%, K 23%, C 17%", "motion": "shifts CN groups"}, {"frequency_cm-1": 193, "symmetry": "Au (∥ b)", "relative_intensity": 4, "raman_active": false, "kinetic_energy": "N 49%, K 32%, C 16%", "motion": "shifts CN groups"}, {"frequency_cm-1": 433, "symmetry": "Ag", "relative_intensity": null, "raman_active": true, "kinetic_energy": "C 75%, N 23%", "motion": "turns CN groups"}, {"frequency_cm-1": 433, "symmetry": "Au (∥ b)", "relative_intensity": 0, "raman_active": false, "kinetic_energy": "C 75%, N 23%", "motion": "turns CN groups"}, {"frequency_cm-1": 435, "symmetry": "Bg", "relative_intensity": null, "raman_active": true, "kinetic_energy": "C 71%, N 27%", "motion": "turns CN groups"}, {"frequency_cm-1": 435, "symmetry": "Bu (⊥ b)", "relative_intensity": 1, "raman_active": false, "kinetic_energy": "C 71%, N 27%", "motion": "turns CN groups"}, {"frequency_cm-1": 445, "symmetry": "Bg", "relative_intensity": null, "raman_active": true, "kinetic_energy": "C 78%, N 20%", "motion": "turns CN groups"}, {"frequency_cm-1": 447, "symmetry": "Bu (⊥ b)", "relative_intensity": 0, "raman_active": false, "kinetic_energy": "C 77%, N 21%", "motion": "turns CN groups"}, {"frequency_cm-1": 447, "symmetry": "Ag", "relative_intensity": null, "raman_active": true, "kinetic_energy": "C 78%, N 20%", "motion": "turns CN groups"}, {"frequency_cm-1": 447, "symmetry": "Au (∥ b)", "relative_intensity": 0, "raman_active": false, "kinetic_energy": "C 77%, N 21%", "motion": "turns CN groups"}, {"frequency_cm-1": 595, "symmetry": "Ag", "relative_intensity": null, "raman_active": true, "kinetic_energy": "N 46%, C 31%, Se 23%", "motion": "shifts CN groups"}, {"frequency_cm-1": 596, "symmetry": "Au (∥ b)", "relative_intensity": 0, "raman_active": false, "kinetic_energy": "N 46%, C 31%, Se 23%", "motion": "shifts CN groups"}, {"frequency_cm-1": 596, "symmetry": "Bu (⊥ b)", "relative_intensity": 0, "raman_active": false, "kinetic_energy": "N 46%, C 31%, Se 23%", "motion": "shifts CN groups"}, {"frequency_cm-1": 596, "symmetry": "Bg", "relative_intensity": null, "raman_active": true, "kinetic_energy": "N 46%, C 31%, Se 23%", "motion": "shifts CN groups"}, {"frequency_cm-1": 2092, "symmetry": "Ag", "relative_intensity": null, "raman_active": true, "kinetic_energy": "C 58%, N 41%", "motion": "stretches C–N"}, {"frequency_cm-1": 2100, "symmetry": "Bu (⊥ b)", "relative_intensity": 80, "raman_active": false, "kinetic_energy": "C 59%, N 41%", "motion": "stretches C–N"}, {"frequency_cm-1": 2101, "symmetry": "Au (∥ b)", "relative_intensity": 100, "raman_active": false, "kinetic_energy": "C 59%, N 41%", "motion": "stretches C–N"}, {"frequency_cm-1": 2106, "symmetry": "Bg", "relative_intensity": null, "raman_active": true, "kinetic_energy": "C 58%, N 41%", "motion": "stretches C–N"}]}, "measured": ["The measured highest Raman-active phonon that isn't an LO mode is 2074 cm⁻¹, by Raman scattering (Shlyaykher et al., Chemistry: A European Journal, 2021).", "A measured frequency includes anharmonicity, which a harmonic one leaves out, and a mode that the measurement doesn't see can lie higher."], "ground_state": {"method": "r²SCAN+rVV10", "program": "dft", "energy_above_hull_meV_per_atom": 153, "magnetic_order": "none"}, "notes_on_the_results": {"notes": ["The Born charges, as means over directions and each element's atoms, are 1.22 for K, 0.55 for C, −1.16 for N and −0.62 for Se. A line's dipole needn't follow from the mean Born charges, since their principal values run from −0.21 to 2.01 for C, from −2.14 to −0.56 for N and from −0.93 to −0.37 for Se."]}, "run_times": {"this_property": ["r²SCAN+rVV10 finite-difference Γ-point phonons with their ground state (16 atoms, 30 k-points): 2.8 min on 16 vCPUs (Intel Xeon).", "r²SCAN DFPT permittivity and Born charges with their ground state (16 atoms, 30 k-points, further k-points of its own for the field's response): 17 s on 16 vCPUs (Intel Xeon).", "Together these used 49 vCPU-minutes."]}}